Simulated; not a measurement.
{"fragment": "C", "formula": "C", "face": "C49-TiSi₂(021)", "about": "Part of a network of reactions for the thermal atomic layer deposition of TiSi2 on itself. The slab was cut from the crystal at rev-vdW-DF2's lattice (a = 3.537, b = 13.585, c = 3.572 Å), and is 8.6 Å thick, with its lowest 56% of atoms held and Si outermost. In rev-vdW-DF2 it had the lowest surface energy, by only 0.1%, of 34 endings of 9 low-index faces that aren't polar, each in its smallest cell, at chemical potentials midway between those of the film's equilibria with its two neighbouring solids. In rev-vdW-DF2's tests of this slab with Cl, CO and an adatom, a finer k-mesh than the energies' moved an energy of adsorption by up to 0.010 eV (0.7%), a wider cell (where the site was the same) by 0.01 eV (0.8%), and more held layers by 0.04 eV (3.3%), where the percentages are of those energies' mean size. By rev-vdW-DF2's static energies this ending would take up more Si even at the film's Si-poor limit, so a lone fragment here binds to a face that would probably be partly covered. The solid TiSi2 of a cycle's reactions is the usual form, against which this one's static energy is -0.015 eV an atom in rev-vdW-DF2. The film is taken to be this form of the crystal, though it may grow in another, or be amorphous.", "method": "Plane-wave PAW DFT. rev-vdW-DF2 made the structures and vibrations, from starts that learned potentials proposed, and r²SCAN+rVV10, optB88-vdW and RPBE are single points on those structures. optB88-vdW is close kin to rev-vdW-DF2, so their agreement shows little, and RPBE has no dispersion, so it binds large fragments too weakly. A star marks what is adsorbed. Each fragment is alone in its cell on a clean face, where a film that grows is crowded and rough. Energies are electronic, with no zero-point energy unless they say so. The slab is Ti30Si60, with its lowest 50 atoms held, in a cell of 1.36 nm² by 22.5 Å, with a dipole correction. Its k-mesh is 2×2 shifted for structures and 3×3 for energies, which are extrapolated from a Gaussian smearing of 0.2 eV. Each energy had a search for lower electronic states. rev-vdW-DF2's also tested for a magnet, and the other methods have spin only where it found one. Free molecules and solids were relaxed in rev-vdW-DF2 too, in cells and meshes of their own, and each method has one cutoff for them and the slab. Atoms count as bonded within 1.22 times the sum of their covalent radii plus 0.1 Å, and hollows of different stacking aren't told apart. Wavenumbers are with the slab held still, so by the reduced mass the stretch of a bond to one of its atoms is too low, by up to about half where that atom is much the lighter.", "search": "The learned potential PET-MAD relaxed 32 starts, which were made by docking it at random sites. Another learned potential relaxed 48 more starts. DFT relaxed 2 of the proposed structures.", "known_errors": ["Against 9 binding energies of H, O and small molecules on Ru, Rh and Ir, derived from measurements, the mean absolute error was 0.33 eV (29% of the mean size) in rev-vdW-DF2, 0.49 (43%) in r²SCAN+rVV10, 0.33 (29%) in optB88-vdW and 0.29 (25%) in RPBE. In rev-vdW-DF2, all of them were too strong. RPBE's error is mostly that of NH₃ and two alkanes, which it binds too weakly or not at all. In rev-vdW-DF2, 7 differences between them of over 0.2 eV (0.61 on average) were 25% off, and 100% had the right sign. So rev-vdW-DF2 missed our pass mark (0.2 eV and 25%, with differences under 50% off and 85% right in sign). Trends between faces are barely tested. No measured case had a halogen, a precursor or a large ligand, or was on Mo or a compound.", "A random 75 early fragments were searched again, about three times as hard and from another seed. In rev-vdW-DF2 that found a state over 0.1 eV lower (3% of a mean formation energy) in 6 of them, by at most 0.8 eV. The larger ones among them had had about 50 to 65 starts on PET-MAD, where later ones have 112."], "formation_energy_eV": {"reaction": "CH4(g) → C* + 2 H2(g)", "rev-vdW-DF2": 1.26, "r²SCAN+rVV10": 1.38, "optB88-vdW": 1.21, "RPBE": 1.63, "range": "0.42 eV, 31% of their mean size (0.17 eV without RPBE)", "signs": "agree"}, "in_rev-vdW-DF2": {"bonded": "C to 2 Si and 2 Ti", "bonds_to_the_slab_Å": {"C1–Si(s)": [1.78, 1.81], "C1–Ti(s)": [2.2, 2.2]}, "bader_charge_e": -2.25, "work_function_eV": {"clean": 4.95, "with_it": 4.89}, "d_band_centre_of_the_bonded_atoms_when_clean_eV": 1.01, "largest_move_of_a_slab_atom_Å": 0.19, "wavenumbers_cm-1": "338 356 910", "poses_and_their_eV_above_it_on_the_structures_mesh": [["C to 2 Si and 2 Ti", 0.0], ["C to 2 Si and 2 Ti", 0.19]], "structure_Å": "C1 0.00 0.00 0.05; Ti(s) -1.45 0.98 -1.28; Ti(s) 1.18 -1.29 -1.28; Si(s) 1.16 1.34 -0.12; Si(s) -1.18 -1.36 0.14"}, "run_times": ["a search for a fragment's poses with the learned potential PET-MAD (91 atoms): 125 s on 16 vCPUs (Intel Xeon).", "relaxations with a learned potential, and not DFT (91 atoms): 5 s on one shared H100.", "rev-vdW-DF2 relaxation of a slab, 3 runs (90 to 91 atoms): 43 to 145 s each on 16 vCPUs (AMD EPYC, Intel Xeon).", "rev-vdW-DF2 single point on a slab, with a search for lower electronic states, 3 runs (90 to 91 atoms): 19 to 250 s each on 16 vCPUs (AMD EPYC).", "r²SCAN+rVV10 single point on a slab, with a search for lower electronic states, 2 runs (90 to 91 atoms): 117 to 239 s each on 16 vCPUs (AMD EPYC, Intel Xeon).", "optB88-vdW single point on a slab, with a search for lower electronic states, 2 runs (90 to 91 atoms): 46 to 64 s each on 16 vCPUs (AMD EPYC, Intel Xeon).", "RPBE single point on a slab, with a search for lower electronic states, 2 runs (90 to 91 atoms): 46 to 59 s each on 16 vCPUs (AMD EPYC, Intel Xeon).", "rev-vdW-DF2 force constants of an adsorbate by finite differences in the DFT code (91 atoms): 128 s on 16 vCPUs (Intel Xeon)."]}